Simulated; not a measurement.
{"formula": "Sc2Zr3Rh2", "space_group": "C2/m", "property": "optical response and colour of a metal", "method": {"name": "r²SCAN", "program": "dft", "known_error": "In our tests on 21 metals, its reflectance near 633 nm missed the measured one by 4 percentage points in the median, but by 19 to 28 in copper, TiN and AuAl₂, and in an earlier test by 38 in VN."}, "notes": ["The spectrum is that of independent particles, without local fields or spin–orbit coupling. The free electrons' damping isn't calculated, but taken as 0.1 eV. The transitions between bands are smeared by 0.1 eV, and their lifetimes, which would smooth peaks and dips, are left out.", "A reflectance is a flat surface's at normal incidence, and the colour is that of its mirror reflection in daylight. They and ε are means over polarisations. The film is free-standing and has that mean ε, and the sunlight is AM1.5G. The sphere is far smaller than the wavelength, and a value for a range is a mean over photon energy. The dip is the lowest clear local minimum from 390 to 750 nm, and its place is only rough.", "The lowest plasmon is taken as the first energy at which ε₁ rises through zero with an ε₂ under 2, or under 5 if that zero is sharp. The strongest peak of energy loss can lie far higher. Over 8 eV ε₁ often grazes zero, so the plasmon can be many eV wide, and another zero could have counted. Its energy hasn't been tested against measurement."], "structure": {"cell": {"a": 11.371, "b": 3.437, "c": 8.228, "beta": 114.09}, "sites": [["Sc", "4i", 0.3488, 0, 0.1928], ["Zr", "2a", 0, 0, 0], ["Zr", "4i", 0.116, 0, 0.4463], ["Rh", "4i", 0.3364, 0, 0.7676]], "relaxed_in": "r²SCAN", "starting_structure": "a calculated one from the Alexandria database"}, "values": {"unscreened_plasma_energy_of_free_electrons_eV": 2.73, "least_unscreened_plasma_energy_over_polarisations_eV": 2.23, "polarisation_of_plasmon_and_onset": "in the direction in which the crystal conducts best", "lowest_plasmon_eV": 13.3, "interband_onset_eV": null, "reflectance_percent": {"450 nm": 47, "550 nm": 55, "633 nm": 56, "650 nm": 56}, "permittivity_at_633_nm": {"ε1": -1.3, "ε2": 21}, "dip_in_reflectance": {"wavelength_nm": 440, "reflectance_percent": 46}, "interband_ε2": {"0.5 eV": 73, "0.75 eV": 53, "1 eV": 46, "1.25 eV": 34, "1.5 eV": 28, "2 eV": 21, "3 eV": 14, "5 eV": 8.1}, "plasmonic_quality_−ε1/ε2_at_633_nm": 0.06, "colour_CIELAB": {"L*": 79, "a*": -2, "b*": 7, "C*": 7}, "sunlight_absorbed_by_an_opaque_piece_percent": 41, "daylight_through_a_10_nm_film_percent": 23, "width_of_hyperbolic_range_eV": 0.0, "absorption_of_a_small_sphere_in_water_um2_per_um3": {"400 to 700 nm": 16, "700 to 1350 nm": 4.8}, "mean_interband_ε2_from_800_to_2500_nm": 45}, "ground_state": {"method": "r²SCAN", "program": "dft", "energy_above_hull_meV_per_atom": 99, "magnetic_order": "none"}, "notes_on_the_results": {"notes": ["The free electrons' plasma energy is 2.73 eV (3.1 along b, 2.8 at 37° from c and 2.2 at 12° from a). The plasmon is given for light polarised in the direction in which the crystal conducts best. That polarisation's ε₁ first rises through zero at 0.62 eV, but with an ε₂ of 68 that is too damped to count as a plasmon. The lowest zero that is sharp, or has little loss, is the plasmon at 13.30 eV.", "For light polarised in the direction in which the crystal conducts best, the ε₂ of the transitions between bands is already over 1 at 0.3 eV, the lowest energy that is looked at, so no onset is given. A clear window, in which it stays under 1 just above the plasmon, is looked for only where the plasmon lies under 5 eV.", "At 633 nm, by axis, ε is −5.1 + 23i along b, −1.9 + 20i nearly perpendicular to the bc plane and 3.0 + 21i at 6° from c. Depending on the polarisation, the reflectance runs from 52 to 60%, a contrast of 8 points.", "The absorption of a small sphere of it in water has no strong, clear peak between 0.5 and 5 eV, but rises to 66 μm² per μm³ by 5 eV. The sphere's plasmon needs ε₁ near −3.5 and a small ε₂.", "From 2.61 eV to 3.60 eV, ε₁ is negative for one polarisation and positive for another, and that is the widest of several such stretches. But to count as hyperbolic it has to be larger in size than ε₂ in both, and no such range is 0.05 eV wide. Within that stretch it comes nearest at 2.71 eV, where ε is −1.8 + 14i nearly perpendicular to the ab plane and 1.6 + 12i at 4° from a."]}, "run_times": {"this_property": ["r²SCAN single point with independent-particle optics (7 atoms, 432 k-points, 127 bands, k·p interpolation between the k-points): 3.0 min on 4 vCPUs (Intel Xeon)."]}}